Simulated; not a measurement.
{"formula": "KLiSO4", "space_group": "P6_3", "property": "lattice thermal conductivity", "of": {"temperature_K": 300}, "method": {"name": "the phonons' Boltzmann equation with three-phonon, four-phonon and isotope scattering, and wave-like tunnelling between branches, on forces from r²SCAN", "program": "The DFT code, phono3py 4.13 and FourPhonon 1.3, with our own scripts for the force constants", "known_error": "In our tests near 300 K, some in PBEsol, crystals that were too anharmonic for this method or had imaginary modes came out at 0.3 to 4 times the measured value."}, "notes": ["An element's sites are numbered in the order in which the structure lists them.", "Wavevectors q are in the reciprocal axes of the conventional cell.", "The remaining notes are on the crystal's structure and ground state.", "The gap in r²SCAN is typically 20 to 30% too narrow, by our tests."], "caution": "Some of these results are doubtful; see the notes after them.", "values": {"conductivity_W_per_m_K": null}, "structure": {"cell": {"a": 5.11, "c": 8.71}, "sites": [["K", "2a", 0, 0, 0], ["Li", "2b", "1/3", "2/3", 0.1871], ["S", "2b", "1/3", "2/3", 0.7983], ["O", "2b", "1/3", "2/3", 0.9683], ["O", "6c", 0.0574, 0.3946, 0.7432]], "relaxed_in": "r²SCAN", "starting_structure": "a measured one from the Crystallography Open Database"}, "ground_state": {"method": "r²SCAN", "program": "dft", "energy_above_hull_meV_per_atom": 0, "magnetic_order": "none"}, "notes_on_the_results": {"notes": ["The conductivity isn't settled, since at 300 K the calculated widths of its phonons are on average 41.4% of their frequencies, counting none as over 100%, and we trust this perturbation theory only up to 8%. Without four-phonon scattering, whose calculated rates are unsure once they are so high, the mean width would be 14.6%. The fitted force constants give no imaginary phonon.", "The solution itself came to 0.91 W/(m K), as a mean over directions. That and the figures below may be far off, and count as no values. In our tests, crystals that were too anharmonic mostly came out at 0.4 to 0.9 times their measured conductivities, but CuI at 4 times. The force constants were fitted to the forces in 100 randomly displaced supercells, with Born charges found by perturbation theory with r²SCAN.", "By direction, the solution came to 0.84 W/(m K) in the plane of a and b, and 1.04 along c.", "The heat capacity is 2.00 MJ/(m³ K). In displacements as large as classical thermal motion's, the cubic forces are 14% of the harmonic ones. The strongest bonds set that figure, which says little of a loosely held atom. Over all the modes, most of which carry little heat, the phonons' widths are on average 41.4% of their frequencies, and would be 14.6% without four-phonon scattering. Four-phonon collisions make 59% of the scattering of those that carry the heat.", "Half of the heat is carried by phonons below 96 cm⁻¹, and nine tenths below 450, in a spectrum that reaches 1201 and whose widest gap runs from 645 to 1008. Half is carried by free paths of over 0.23 nm, in modes that hold 5.9% of the heat capacity. Half is carried by phonons that are faster than 1.8 km/s, and half by those that live longer than 0.23 ps. These medians follow whichever modes still carry the heat, so more scattering can raise them.", "By frequency, in steps of 50 cm⁻¹ from zero, the shares of the heat are 33, 18, 10, 13, 4, 0, 0, 2, 10 and 6%, with 4% above 500. By branch, counted from the lowest at each wavevector, the first 6 carry 9, 15, 6, 13, 4 and 2%, and the other 36 together 51%.", "These are the 8 modes with the largest shares of the heat on this mesh of 605 wavevectors, each with its number of equivalent wavevectors, its frequency, speed and lifetime, and their joint share: branch 4 at q = (0, 0, 1/5), ×2, 46 cm⁻¹, 5.8 km/s, 1.5 ps, 9.8%; branch 1 at q = (1/11, 0, 0), ×6, 17 cm⁻¹, 2.7 km/s, 2.0 ps, 6.7%; branch 2 at q = (1/11, 0, 0), ×6, 21 cm⁻¹, 2.9 km/s, 0.94 ps, 3.5%; branch 2 at q = (1/11, 0, 1/5), ×12, 30 cm⁻¹, 2.6 km/s, 0.47 ps, 2.9%; branch 3 at q = (1/11, 0, 0), ×6, 33 cm⁻¹, 4.5 km/s, 0.22 ps, 2.0%; branch 2 at q = (1/11, 1/11, 1/5), ×12, 39 cm⁻¹, 2.5 km/s, 0.35 ps, 1.5%; branch 5 at q = (1/11, 0, 1/5), ×12, 58 cm⁻¹, 2.6 km/s, 0.25 ps, 1.4%; branch 1 at q = (0, 0, 1/5), ×2, 19 cm⁻¹, 2.8 km/s, 0.84 ps, 1.3%. The modes nearest Γ also stand for the longer waves that the mesh misses, so their shares, and those of the lowest frequencies, depend on the mesh. The four-phonon rates are sampled at random, so the lifetime and share of a mode that is scattered mostly that way can be far off.", "It would be 28% higher without four-phonon scattering, the same with one isotope of each element, and the same by relaxation times. Tunnelling between modes gives 92% of it, or 0.83 W/(m K), which is left out of the shares of the heat above. In grains of 100 nm, whose walls scatter every phonon, it is 0.90 W/(m K), or 99% as much. Of the heat in those grains, tunnelling aside, half is carried below 102 cm⁻¹ and nine tenths below 451, and the lowest three branches carry 30%. With the bulk crystal's tunnelling, the conductivity within such a grain is 0.84 W/(m K) along a, 0.84 along b and 1.04 along c. Tunnelling isn't calculated again for the mean values without four-phonon scattering, with one isotope of each element and in grains, but is held at 0.83 W/(m K).", "By the fitted force constants, the lowest optical mode at Γ is 62 cm⁻¹, with 77% of its kinetic energy on O (73% on O2) and 17% on S; and the lowest mode of the waves that double the cell, at A, is 28 cm⁻¹, with 77% of its kinetic energy on O (65% on O2 and 12% on O1) and 12% on K. Under 40 cm⁻¹ the fit can be off by tens of cm⁻¹, and can hide a weak instability.", "At 300 K its phonons are strongly damped. Heat then also shifts their frequencies, which is left out, and can change the value by a third or more. The widths and the four-phonon share may be too high, and the conductivity too low, since the crystal has stiff bonds, with phonons up to 1201 cm⁻¹, and where such bonds swing, as in a molecular ion, this method can overstate four-phonon scattering.", "A separate calculation of its harmonic spectrum, by frozen waves, found no imaginary mode at its own wavevectors."]}, "run_times": {"this_property": ["Drawing of randomly displaced supercells: 2 s on 4 vCPUs (Intel Xeon).", "r²SCAN single point, 72 runs: from 7 s (70 atoms, 4 k-points) to 15 s (70 atoms, 2×2×2 k-mesh) on 16 vCPUs, summing to 13 min.", "r²SCAN single point, 32 runs: from 13 s (42 atoms, 6 k-points) to 22 s (42 atoms, 2×2×2 k-mesh) on 4 vCPUs, summing to 9.4 min.", "r²SCAN DFPT permittivity and Born charges with their ground state (14 atoms, 75 k-points, further k-points of its own for the field's response): 9 s on 16 vCPUs (AMD EPYC).", "phono3py and FourPhonon, phonon Boltzmann transport with three-phonon scattering and randomly sampled four-phonon processes, after a fit of force constants to given forces (14 atoms, 605 three-phonon q-points): 5.0 min on 16 vCPUs (Intel Xeon).", "Together these used 5.3 vCPU-hours."]}}